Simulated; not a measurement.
{"formula": "NbRuSb", "space_group": "F-43m", "property": "surface energy and band edges", "of": {"face": "(1 0 0)", "terminations": ["Ru, with NbSb at 1.54 Å beneath it as cut", "NbSb, with Ru at 1.54 Å beneath it as cut"]}, "method": {"name": "r²SCAN on a slab, with HSE06 for the band edges that are marked so", "program": "dft", "known_error": "We haven't tested such a face's values against measurement."}, "notes": ["The surface stress is rough: in our test on one face of a metal, it went from 0.8 to 1.9 N/m with the mesh and the thickness.", "The cut breaks 10.5 Nb–Ru (2.67 Å), 10.5 Nb–Sb (3.08 Å) and 10.5 Ru–Sb (2.67 Å) bonds per nm², for the two new faces together.", "The slab's two sides differ, so its energy and stress are their means, and any pair of numbers is in the order of the terminations.", "The slab is bare and stoichiometric. A learned potential (PET-OMat) chose its cut and starting positions, from which r²SCAN relaxed it, with its middle held. A reconstruction may have been missed.", "The values leave out spin–orbit coupling."], "caution": "Some of these results are doubtful; see the notes after them.", "structure": {"cell": {"a": 6.162}, "sites": [["Nb", "4a", 0, 0, 0], ["Ru", "4c", 0.25, 0.25, 0.25], ["Sb", "4b", 0.5, 0.5, 0.5]], "relaxed_in": "r²SCAN", "starting_structure": "a calculated one from the Materials Project", "slab": {"atoms": 21, "thickness_A": 21.6, "surface_cell": {"a": 4.36, "b": 4.36, "gamma": 90.0}}}, "values": {"mean_surface_energy_J_per_m2": 2.35, "ionisation_energy_eV": null, "electron_affinity_eV": null, "mean_tensile_surface_stress_averaged_over_directions_N_per_m": 2.7, "outer_atoms_move_out_from_slab_middle_A": [{"Ru": -0.17}, {"Nb": -0.16, "Sb": 0.17}]}, "ground_state": {"method": "r²SCAN", "program": "dft", "energy_above_hull_meV_per_atom": 0, "magnetic_order": "none"}, "notes_on_the_results": {"notes": ["Once relaxed, the slab seems to have an electric field inside, which tilts its levels from one face to the other. So its levels are unreliable, and aren't given as values.", "The slab has no gap, because its faces have states of their own or charge passes between them. Moments or a larger reconstruction could open a gap and lower the energy.", "Another cut of this face gives 2.2 J/m².", "The remaining notes are on the crystal's structure and ground state.", "Without spin–orbit coupling, a narrow gap in r²SCAN of a compound of Sb, Te, Hg or Tl can be too wide as well as too narrow."]}, "run_times": {"this_property": ["The learned potential PET-OMat, first guess at the structure, which DFT may not use (3 atoms): 9 s on 4 vCPUs (AMD EPYC).", "The learned potential PET-OMat, screening and relaxations of candidate slabs, 3 runs (at most 128 atoms): from 24 s (1 face) to 72 s (7 faces) on 16 vCPUs (Intel Xeon), summing to 2.0 min.", "r²SCAN relaxation in a fixed cell, 7 runs (cell with vacuum): from 15 s (15 atoms, 36 k-points, 5 steps) to 56 s (42 atoms, 36 k-points, 2 steps) on 16 vCPUs (AMD EPYC), summing to 3.5 min.", "r²SCAN relaxation in a fixed cell, 4 runs (cell with vacuum): from 18 s (12 atoms, 81 k-points, 4 steps) to 5.9 min (30 atoms, 54 k-points, 5 steps) on 4 vCPUs, summing to 7.0 min.", "r²SCAN relaxation in a fixed cell (30 atoms, 36 k-points, cell with vacuum, 5 steps): 4 s on one H100 GPU.", "r²SCAN single point, 17 runs: from 9 s (3 atoms, 490 k-points) to 3.0 min (21 atoms, 117 k-points, cell with vacuum) on 4 vCPUs, summing to 16 min.", "r²SCAN single point, 5 runs (cell with vacuum): from 25 s (15 atoms, 169 k-points) to 73 s (30 atoms, 117 k-points) on 16 vCPUs (AMD EPYC), summing to 3.9 min.", "r²SCAN single point with band energies (30 atoms, 117 k-points, bands at 26 k-points, cell with vacuum): 6 s on one H100 GPU.", "r²SCAN single point with band energies, 2 runs (3 atoms, bands at 1 k-point): 3 s (7×7×7 k-mesh) and 7 s (6×6×6 k-mesh) on 4 vCPUs.", "HSE06 single point with band energies (3 atoms, 6×6×6 k-mesh, bands at 3 k-points): 16 s on 16 vCPUs (Intel Xeon).", "HSE06 single point, 4 runs (cell with vacuum): from 67 s (12 atoms, 25 k-points) to 33 min (30 atoms, 16 k-points) on 16 vCPUs (AMD EPYC), summing to 44 min.", "Together these used 16 vCPU-hours and 10 s of an H100.", "These runs were for 4 cuts of its faces together."]}}